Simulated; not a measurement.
{"formula": "GdCuS2", "space_group": "P2_1/c", "property": "dielectric response", "method": {"name": "r²SCAN finite displacements for the vibrations and the Born charges, by forces and Berry phases, and HSE06 perturbation theory for the electronic permittivity, at 0 K, in its magnetic order", "program": "dft", "known_error": "In our tests of this method on magnetic insulators in which HSE06 gave a value, most of them with a U, the electronic permittivity was typically 5% from the measured one (12 crystals, whose mean errors reached 10%), and the static one typically 7% (15, many measured at room temperature, whose mean errors reached 21%)."}, "notes": ["Perturbation theory here doesn't take r²SCAN with spin, so the electronic permittivity is HSE06's, on the same structure.", "The indices and the reflectance, at normal incidence, hold well below the gap and above the vibrations, and the polarisability is by Clausius and Mossotti's relation. A single permittivity is a mean over directions, and the single index and the reflectance follow from the mean electronic permittivity. The principal indices are listed lowest first, and the birefringence is their spread.", "Tensors have x along a and y in the plane of a and b, and a Born tensor is that of the atom at its site's listed position, with a row for each direction of the field. An element's sites are numbered in the structure's order.", "The listed frequencies are harmonic, at Γ and transverse, with each degenerate set given once. Stability away from Γ wasn't calculated.", "The remaining notes are on the crystal's structure and ground state.", "The gap in r²SCAN is typically 20 to 30% too narrow, by our tests.", "r²SCAN can choose the wrong magnetic order, or give one to a crystal that really has none."], "caution": "Some of these results are doubtful; see the notes after them.", "values": {"static_permittivity": 17.5, "electronic_permittivity": 7.57, "ionic_permittivity": 9.89, "refractive_index": 2.75, "principal_refractive_indices": [2.69, 2.78, 2.782], "birefringence": 0.091, "reflectance_below_the_gap": 0.218, "electronic_polarisability_Å3_per_formula_unit": 12.4, "static_permittivity_tensor": [[15.8, 0, 1.3], [0, 18.2, 0], [1.3, 0, 18.4]], "electronic_permittivity_tensor": [[7.26, 0, -0.1], [0, 7.73, 0], [-0.1, 0, 7.72]], "born_charges_e": [{"site": "Gd", "mean": 4.24, "tensor": [[4.17, -0.18, 0.02], [-0.2, 4.57, -0.02], [0.06, 0.27, 3.98]]}, {"site": "Cu", "mean": 0.67, "tensor": [[0.42, -0.01, 0.04], [0.03, 0.64, 0.24], [0.03, 0.19, 0.96]]}, {"site": "S1", "mean": -2.51, "tensor": [[-2.34, 0.09, 0.12], [0.02, -2.78, 0.16], [0.01, 0.26, -2.4]]}, {"site": "S2", "mean": -2.41, "tensor": [[-2.25, 0.47, -0.18], [0.7, -2.44, -0.05], [-0.11, -0.14, -2.54]]}], "infrared_active_frequencies_cm-1": [72, 84, 85, 88, 97, 111, 115, 119, 154, 176, 190, 206, 223, 224, 227, 248, 253, 279, 291, 309, 317], "permittivity_that_each_adds": [0.02, 0.1, 0.29, 0.51, 0.02, 0.0, 1.12, 0.27, 0.25, 2.01, 2.49, 0.06, 0.95, 0.44, 1.1, 0.12, 0.0, 0.01, 0.06, 0.01, 0.05], "other_optical_frequencies_cm-1": [61, 74, 78, 85, 94, 98, 106, 111, 128, 132, 148, 156, 204, 215, 231, 242, 252, 254, 269, 282, 289, 296, 299, 304], "highest_polar_longitudinal_frequency_cm-1": 326}, "structure": {"cell": {"a": 6.417, "b": 7.047, "c": 6.761, "beta": 97.59}, "sites": [["Gd", "4e", 0.1924, 0.0505, 0.3019], ["Cu", "4e", 0.4188, 0.6579, 0.4464], ["S", "4e", 0.0789, 0.7268, 0.4975], ["S", "4e", 0.412, 0.1153, 0.7209]], "relaxed_in": "r²SCAN", "starting_structure": "a measured one from the Crystallography Open Database"}, "ground_state": {"method": "r²SCAN", "program": "dft", "energy_above_hull_meV_per_atom": 0, "magnetic_order": "antiferromagnetic", "kind_of_order_is_decided_in_this_method": false}, "notes_on_the_results": {"notes": ["Of the 9.89 that the ions add to the mean permittivity, 2.49 comes from the vibration at 190 cm⁻¹ (kinetic energy 78% S and 15% Gd), 2.01 from that at 176 cm⁻¹ (74% S, 15% Cu and 10% Gd) and 1.12 from that at 115 cm⁻¹ (52% Cu, 36% Gd and 11% S). The lowest vibration that adds 0.1 or more is at 85 cm⁻¹ (66% Cu and 25% Gd), and adds 0.29. The polar vibrations' mean frequency, weighted by what each adds and taken over inverse squares, is 153 cm⁻¹.", "The lowest optical vibration's kinetic energy is 91% Cu, and the highest one's 96% S.", "Where the gap without exact exchange is narrow or closed, as it is here, HSE06's electronic permittivity can be far off.", "The structure's symmetry forbids piezoelectricity.", "For comparison, the crystal was relaxed again and calculated wholly in PBEsol. Its volume there is 4.2% smaller. Its gap on the k-mesh is then 1.02 eV. That gives a mean electronic permittivity of 10.99 and a static one of 20.4, with the lowest vibration at 68 cm⁻¹. That relaxation, and any run in PBEsol with phonons or Berry phases, count in this record's times, but not in its values.", "The remaining notes are on the crystal's structure and ground state.", "Learned potentials relaxed some other structures of this formula and put them higher, and DFT didn't calculate them, so one may still be lower.", "The magnetic order is undecided, since the lowest states are too close to rank with confidence.", "The gap depends on the order: in r²SCAN and on the same k-points, another state, with a net moment of 3.5 μB per formula unit, has a gap that is 0.09 eV narrower."]}, "run_times": {"this_property": ["r²SCAN finite-difference Γ-point phonons with their ground state (16 atoms, 90 k-points, spin-polarised): 18 min on 16 vCPUs (AMD EPYC).", "r²SCAN single point with Berry-phase polarisation, 25 runs (16 atoms, 6×6×6 k-mesh, spin-polarised): 46 to 95 s each on 16 vCPUs (AMD EPYC), summing to 31 min.", "HSE06 single point (16 atoms, 36 k-points, spin-polarised): 66 s on 16 vCPUs (AMD EPYC).", "HSE06 DFPT permittivity and Born charges with their ground state (16 atoms, 36 k-points, further k-points of its own for the field's response, spin-polarised): 15 min on 32 vCPUs (AMD EPYC).", "PBEsol single point (16 atoms, 36 k-points, spin-polarised): 20 s on 4 vCPUs (AMD EPYC).", "PBEsol single point (16 atoms, 150 k-points, spin-polarised): 19 s on 16 vCPUs (AMD EPYC).", "PBEsol relaxation (16 atoms, 60 k-points, spin-polarised, 6 steps): 21 s on 16 vCPUs (AMD EPYC).", "PBEsol single point with band energies, 2 runs (16 atoms, 150 k-points, spin-polarised): 26 s (bands at 67 k-points) and 35 s (bands at 146 k-points) on 16 vCPUs (AMD EPYC).", "PBEsol DFPT Γ-point phonons, permittivity and Born charges with their ground state (16 atoms, 90 k-points, further k-points of its own for the field's response, spin-polarised): 5.8 min on 16 vCPUs (AMD EPYC).", "Together these used 23 vCPU-hours."]}}